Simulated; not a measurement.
{"step": "Si2H6* → SiH3SiH2* + H*", "covered_by": "F*, 8 in the cell, or 5.1 a nm²", "face": "IrSi(011)", "about": "Part of a network of reactions for the thermal atomic layer deposition of IrSi on itself. The slab was cut from the crystal at rev-vdW-DF2's lattice (a = 5.556, b = 3.295, c = 6.265 Å), and is 7.4 Å thick, with its lowest 50% of atoms held and Si outermost. In rev-vdW-DF2 it had the lowest surface energy, by only 1 to 3%, of 38 endings of 9 low-index faces that aren't polar, each in its smallest cell, at chemical potentials midway between those of the film's equilibria with its two neighbouring solids. In rev-vdW-DF2's tests of this slab with Cl, CO and an adatom, a finer k-mesh than the energies' moved an energy of adsorption by up to 0.03 eV (1.6%), and more held layers by 0.07 eV (4.1%), where the percentages are of those energies' mean size.", "method": "Plane-wave PAW DFT in our DFT code. rev-vdW-DF2 made the structures and vibrations, from starts that learned potentials proposed, and r²SCAN+rVV10, optB88-vdW and RPBE are single points on those structures. optB88-vdW is close kin to rev-vdW-DF2, so their agreement shows little. RPBE has no dispersion, so it binds large fragments too weakly, to the slab and to each other. A star marks what is adsorbed. Energies are electronic, with no zero-point energy unless they say so. PET-MAD ran with D3 dispersion. The slab is Ir48Si48, with its lowest 48 atoms held, in a cell of 1.57 nm² by 25 Å, with a dipole correction. Its k-mesh is 2×2 shifted for structures and 2×2 shifted for energies, which are extrapolated from a Gaussian smearing of 0.2 eV. Each energy had a search for lower electronic states. rev-vdW-DF2's also tested for a magnet, and the other methods have spin only where it found one. In a bond or a structure the slab's atoms are marked (s) and the layer's (l), and z is from the slab's highest atom under the layer alone. Atoms count as bonded within 1.22 times the sum of their covalent radii plus 0.1 Å, and hollows of different stacking aren't told apart. Wavenumbers are with the slab held still, so by the reduced mass the stretch of a bond to one of its atoms is too low, by up to about half where that atom is much the lighter. The layer is held still too, so the stretch of a heavy atom's bond to one of its light atoms can be several times too low. The layer's copies are spectators, and whatever the equation names is added to them. Every structure has that same count, which stay whole on the slab but are arranged anew, and its energy is taken against the layer alone, as its own search arranged it, which needn't be the lowest way. What is added can squeeze the spectators into the rest of a small cell, which can cost more than on a wide face at this coverage. Only a metal atom that is added, bare or in a complex, may bond to spectators, and not if one of its ligands is their like. Any other bond to one counts as another species, and so as another step. Whether such a layer would form, or last at a process's temperature, isn't tested here. Each reactant and product is at its lowest found, in a cell of its own with the whole layer. But Si2H6* was sought by landing the free molecule, so a lower form may lie behind a barrier. A path may pass through such a form, and the values still count from the given one.", "the_layer_alone_in_rev-vdW-DF2": {"copies_by_their_bonds": {"F to 1 Si": 8}}, "search": "The learned potential PET-MAD began 18 scans and 40 guesses with the bonds half made, tried tops in 64 further arrangements of the spectators, and refined the lowest. DFT tried 2 of its lowest paths, and a lower one may exist. Moves between sites, of the spectators too, are taken to be faster than the step.", "known_errors": ["Against 15 barriers of small molecules on Ru, Rh, Ir and NiAl, derived from measurements (three are those of functionals that match molecular beams, one of them RPBE), the mean absolute error was 0.41 eV (46% of the mean size) in rev-vdW-DF2, 0.50 (55%) in r²SCAN+rVV10, 0.35 (39%) in optB88-vdW and 0.16 (18%) in RPBE. On average rev-vdW-DF2 put the 7 from the gas 0.56 eV (77%) too low, the 5 splittings on the surface 0.29 eV (31%) too low and the 3 recombinations 0.28 eV (22%) too high. In rev-vdW-DF2, 29 differences between them of over 0.2 eV (0.87 on average) were 58% off, and 86% had the right sign. So rev-vdW-DF2 missed our pass mark (0.2 eV and 25%, with differences under 50% off and 85% right in sign). RPBE met it. Trends between faces are barely tested. No measured case had a halogen, a precursor or a large ligand, or was on Mo or a silicide.", "That check is of clean faces. Among spectators only two values were checked, water's binding among O on Ru and CO's barrier to burning among O on Rh (with 0.44 of a layer, against the measured 0.5), and the mean absolute error was 0.18 eV (20% of the mean size) in rev-vdW-DF2, 0.33 (37%) in r²SCAN+rVV10, 0.18 (21%) in optB88-vdW and 0.27 (30%) in RPBE. These are too few for a pass.", "A lower arrangement may exist. A fragment that is no step's reactant has seldom had such a start.", "Of 161 random states and tops on covered faces, a search twice as long from another seed found one lower by over 0.1 eV for 29 (18%), by 1.12 eV at most, and only a higher one for 25. It found one for 1 of the 2 that had none.", "In 14 random cases with no spin in the narrower cells, VASP's r²SCAN+rVV10 gave the saddles' heights over their two ends within 0.008 eV of this program's on average (1.0% of their mean size), and 0.04 eV at worst."], "outcome": "The top is a saddle that was converged on DFT's forces, with a negative curvature along its mode. DFT relaxations from its two sides gave the structures before and after it. Those could stop at 0.05 eV/Å, so either may be a shelf and no true minimum.", "top_above_the_reactants_eV": {"covered": {"rev-vdW-DF2": 0.09, "r²SCAN+rVV10": 0.08, "optB88-vdW": 0.14, "RPBE": 0.18, "range": "0.10 eV, 82% of their mean size (0.06 eV without RPBE)"}}, "top_above_the_free_molecule_eV": {"covered": {"rev-vdW-DF2": -0.71, "r²SCAN+rVV10": -0.79, "optB88-vdW": -0.74, "RPBE": 0.45, "range": "1.24 eV, 184% of their mean size (0.08 eV without RPBE)", "signs": "differ, but only by RPBE's"}, "clean": {"r²SCAN+rVV10": -0.39, "optB88-vdW": -0.16, "RPBE": 0.64}}, "top_above_the_products_eV": {"covered": {"rev-vdW-DF2": 1.92, "r²SCAN+rVV10": 2.39, "optB88-vdW": 1.55, "RPBE": 1.72, "range": "0.84 eV, 44% of their mean size (0.84 eV without RPBE)"}}, "reaction_energy_eV": {"covered": {"rev-vdW-DF2": -1.82, "r²SCAN+rVV10": -2.31, "optB88-vdW": -1.42, "RPBE": -1.53, "range": "0.89 eV, 50% of their mean size (0.89 eV without RPBE)", "signs": "agree"}}, "rise_of_the_top_from_the_clean_face_eV": {"r²SCAN+rVV10": -0.41, "optB88-vdW": -0.58, "RPBE": -0.19, "signs": "agree"}, "rates": {"about": "By transition-state theory, at kT/h over the highest in free energy of the top and the two sides, with no tunnelling, diffusion or count of equivalent paths. Where two fragments meet, a constant is per site, and is to be multiplied by both coverages. The adsorbate's atoms vibrate harmonically on a rigid slab, with imaginary modes and those under 50 cm⁻¹ raised to that, which understates the entropy of what is loosely bound. They leave out the layer's own vibrations and the entropy of its arrangements.", "°C": [200, 300, 400], "forward": {"rev-vdW-DF2_zero_point_change_to_the_top_eV": 0.0, "rev-vdW-DF2_prefactor_over_the_top_at_300_°C_per_s": "2.1e+12", "log10_rate_constant_per_s": {"rev-vdW-DF2": [11.3, 11.5, 11.6], "r²SCAN+rVV10": [11.5, 11.6, 11.7], "optB88-vdW": [10.8, 11.1, 11.3], "RPBE": [10.3, 10.7, 10.9], "range": [1.2, 0.9, 0.8], "range_without_RPBE": [0.7, 0.5, 0.4]}}, "backward": {"rev-vdW-DF2_zero_point_change_to_the_top_eV": -0.03, "rev-vdW-DF2_prefactor_over_the_top_at_300_°C_per_s": "1.8e+13", "log10_rate_constant_per_s": {"rev-vdW-DF2": [-6.9, -3.3, -0.8], "r²SCAN+rVV10": [-11.9, -7.5, -4.4], "optB88-vdW": [-3.0, -0.2, 1.9], "RPBE": [-4.8, -1.6, 0.6], "range": [8.9, 7.3, 6.3], "range_without_RPBE": [8.9, 7.3, 6.3]}}, "from_the_gas": {"about": "Of an ideal gas that is trapped at every collision, and then either leaves or takes this step, on 15 sites a nm². It assumes a free way to where the path begins, which may be a ready hole in the layer, so the real chance may be orders of magnitude lower.", "collisions_per_site_and_s_at_10_Pa": [10000.0, 9300.0, 8600.0], "log10_chance_per_collision_if_the_way_in_is_free": {"rev-vdW-DF2": [0.0, 0.0, -0.1], "r²SCAN+rVV10": [0.0, 0.0, 0.0], "optB88-vdW": [0.0, 0.0, 0.0], "RPBE": [-9.5, -8.5, -7.8], "range": [9.5, 8.5, 7.8], "range_without_RPBE": [0.0, 0.0, 0.1]}}}, "in_rev-vdW-DF2": {"apart": {"Si2H6*": "H to 1 Ir", "H*": "H to 1 Ir", "SiH3SiH2*": "Si to 2 Ir; H to 1 Ir (×2); Si to 1 Ir"}, "along_the_path": {"before": {"eV_against_the_top_on_the_structures_mesh": -0.09, "parting_Si5–H6_Å": 1.57, "bonded": "H to 1 Ir"}, "top": {"eV_against_the_top_on_the_structures_mesh": 0.0, "parting_Si5–H6_Å": 1.65, "bonded": "H to 1 Ir (×2); Si to 1 Ir"}, "after": {"eV_against_the_top_on_the_structures_mesh": -0.51, "parting_Si5–H6_Å": 2.18, "bonded": "Si to 1 Ir (×2); H to 1 Ir; H to 2 Ir"}}, "at_the_top": {"bonds_to_the_slab_Å": {"H2–Ir(s)": [1.98], "Si5–Ir(s)": [2.96], "H6–Ir(s)": [1.75]}, "own_bonds_Å": {"Si1–H2": 1.56, "Si1–H3": 1.49, "Si1–H4": 1.48, "Si1–Si5": 2.37, "Si5–H6": 1.65, "Si5–H7": 1.48, "Si5–H8": 1.49}, "bader_charge_e": 0.31, "bader_charges_e": {"Si1": 1.96, "H2": -0.55, "H3": -0.61, "H4": -0.61, "Si5": 1.77, "H6": -0.46, "H7": -0.6, "H8": -0.6}, "work_function_eV": {"the_layer_alone": 6.68, "with_it": 6.05}, "wavenumbers_cm-1": "79i 73 115 135 172 284 327 402 418 488 515 606 674 791 820 892 909 956 1638 1706 2156 2176 2219 2228", "to_the_nearest_spectators_Å": ["H4–F(l) 2.35", "Si1–F(l) 2.89", "Si5–F(l) 3.28"], "structure_Å": "Si1 0.00 0.00 2.45; H2 0.12 -0.86 1.15; H3 0.88 -0.66 3.45; H4 -1.43 -0.07 2.86; Si5 0.64 2.26 2.16; H6 1.25 2.58 0.66; H7 -0.32 3.23 2.72; H8 2.00 2.51 2.74; Ir(s) 0.66 -1.18 -0.72; Ir(s) 0.24 3.20 -0.62; F(l) -3.37 -0.51 1.60; F(l) 2.76 0.06 1.59; F(l) -2.48 3.10 1.61"}}, "notes": ["In RPBE the reactant lies above the free molecule at this structure, so barriers and rates from that state mean little there."], "doubts": ["The barrier to getting through the layer from the gas has no estimate here, and may be what limits this step.", "Some of these results are doubtful; see the notes after them."], "notes_on_the_results": {"doubts": ["In rev-vdW-DF2 1 of 5 starts of Si2H6* didn't stay as they were. The lowest of those became SiH3SiH2* + H*, 0.11 eV below the given state, which may be short-lived.", "On PET-MAD 27 of 56 starts of Si2H6* broke up, so it may split where it reaches the slab, as most of those starts put it in a ready hole in the layer. Its state is only the lowest that stayed whole.", "SiH3SiH2* is 0.24 eV higher in rev-vdW-DF2 in the lowest pose found with no bond past the usual limit."]}, "run_times": ["a search for a fragment's layers with the learned potential PET-MAD (120 atoms): 2,787 s on 16 vCPUs (AMD EPYC).", "anneals by molecular dynamics, and relaxations with a learned potential, and not DFT (104 atoms): 129 s on one shared H100.", "relaxations with a learned potential, and not DFT (104 atoms): 2 s on one shared H100.", "rev-vdW-DF2 relaxation of a slab in our DFT code, 2 runs (104 atoms): 118 to 158 s each on 16 vCPUs (AMD EPYC, Intel Xeon).", "rev-vdW-DF2 single point on a slab in our DFT code, with a search for lower electronic states, 4 runs (104 to 112 atoms): 55 to 395 s each on 16 vCPUs (AMD EPYC, Intel Xeon).", "a search for a fragment's poses with the learned potential PET-MAD (104 atoms): 330 s on 16 vCPUs (Intel Xeon).", "a search for a step's saddles with the learned potential PET-MAD, 2 runs (104 to 112 atoms): 1,781 to 2,732 s each on 16 vCPUs (AMD EPYC, Intel Xeon).", "a search for a fragment's poses among spectators with the learned potential PET-MAD (112 atoms): 595 s on 16 vCPUs (AMD EPYC).", "rev-vdW-DF2 search for a saddle and its ends in our DFT code, with the learned potential PET-MAD choosing the steps (112 atoms): 1,757 s on 16 vCPUs (Intel Xeon).", "r²SCAN+rVV10 single point on a slab in our DFT code, with a search for lower electronic states, 2 runs (104 to 112 atoms): 214 to 221 s each on 16 vCPUs (AMD EPYC, Intel Xeon).", "optB88-vdW single point on a slab in our DFT code, with a search for lower electronic states, 2 runs (104 to 112 atoms): 35 to 58 s each on 16 vCPUs (AMD EPYC).", "RPBE single point on a slab in our DFT code, with a search for lower electronic states, 2 runs (104 to 112 atoms): 42 to 82 s each on 16 vCPUs (AMD EPYC, Intel Xeon).", "rev-vdW-DF2 force constants of an adsorbate by finite differences in our DFT code, 2 runs (112 atoms): 474 to 531 s each on 16 vCPUs (AMD EPYC)."]}